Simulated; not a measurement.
{"formula": "Sr3Ni4Al2", "space_group": "C2/m", "property": "Bader charges", "method": {"name": "r²SCAN, with Bader's analysis of the density", "program": "our DFT code", "known_error": "In our tests on over 100 crystals, our DFT code's and VASP's mean charges of an element differed by 0.01 e in the median, and by about 0.3 e at most, in perchlorates, where our DFT code's match a calculation with all the electrons."}, "notes": ["Sites are numbered by element in the order of the structure's list, and are given only where an element's atoms differ by 0.05 e or more.", "A Bader charge is not an oxidation state: in a salt it's usually smaller, and in an alloy it also counts how the atoms share the space.", "Our own script averages the atoms' charges, and gives any maximum of the density on a bond between two like atoms of a non-metal or metalloid to those atoms.", "Electrons between the atoms, as in an electride, count as an atom's unless the density has a maximum there."], "structure": {"cell": {"a": 11.029, "b": 4.147, "c": 8.603, "beta": 101.36}, "sites": [["Sr", "2a", 0, 0, 0], ["Sr", "4i", 0.3811, 0, 0.6151], ["Ni", "4i", 0.1049, 0, 0.6642], ["Ni", "4i", 0.2546, 0, 0.9177], ["Al", "4i", 0.3174, 0, 0.2054]], "relaxed_in": "r²SCAN", "starting_structure": "a calculated one from the Alexandria database"}, "values": {"mean_charges_e": {"Sr": 1.27, "Ni": -1.48, "Al": 1.07}, "charges_of_unlike_sites_e": {"Sr1": 1.32, "Sr2": 1.24, "Ni1": -1.57, "Ni2": -1.4}, "mean_basin_volumes_Å3": {"Sr": 20.8, "Ni": 25.1, "Al": 15.0}}, "ground_state": {"method": "r²SCAN", "program": "our DFT code", "energy_above_hull_meV_per_atom": 112, "magnetic_order": "none"}, "run_times": {"this_property": ["Our DFT code, r²SCAN single point with Bader charges (9 atoms, 480 k-points): 15 s on 16 vCPUs (AMD EPYC)."]}}